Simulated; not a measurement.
{"title": "On fluorinated β-Ga₂O₃(010), with 11.6 F per nm², Si(CH₃)₄ hands one CH₃ to one Ga atom, and leaves with one of the surface's halogen atoms", "sort": "barrier of a ligand exchange", "process": "A model of a step in thermal atomic layer etching. Materials and reagents are varied systematically, so this pair needn't be a known or workable etch.", "equation": "F* + Si(CH₃)₄ → CH₃* + SiF(CH₃)₃", "notation": "A star marks what is bound to the surface. Each gas is the one written molecule, though some would condense or form dimers, as those of Al and Ga do strongly.", "surface": "fluorinated β-Ga₂O₃(010), with 11.6 F per nm². The reacting atom is one of the top Ga atoms, chosen for its bonds to F. It starts with 3 F and 2 O as neighbours, of which no F is terminal. Only paths that hand the ligand to that atom were searched.", "series": [{"series": "On fluorides and fluorinated surfaces, Si(CH₃)₄ hands one CH₃ to a metal atom, and leaves with one of the surface's halogen atoms", "what_changes": "the surface", "here": "fluorinated β-Ga₂O₃(010), with 11.6 F per nm²"}, {"series": "On fluorinated β-Ga₂O₃(010), with 11.6 F per nm², a reagent hands one CH₃ to one Ga atom, and leaves with one of the surface's halogen atoms", "what_changes": "the reagent", "here": "Si(CH₃)₄"}, {"series": "On fluorinated β-Ga₂O₃(010), with 11.6 F per nm², Si(CH₃)₃L hands one L to one Ga atom, and leaves with one of the surface's halogen atoms", "what_changes": "the ligand L", "here": "CH₃"}, {"series": "On fluorinated β-Ga₂O₃(010), with 11.6 F per nm², SiL₄ hands one L to one Ga atom, and leaves with one of the surface's halogen atoms", "what_changes": "the ligand L", "here": "CH₃"}], "method": {"slab": "The slab was cut from the bulk crystal, with 6 planes, of which the lowest 2 are held. Some of the top layer's O were each exchanged for two F, at places that were sought with the learned potential PET-MAD and ranked in r²SCAN+rVV10. Its back has the same ending, which is held too. For this record DFT relaxed all but the 48 held atoms of the slab's 136 (Ga₄₈O₅₆F₃₂), in a periodic cell of 11.59 by 12.21 Å at 104° (1.37 nm²) that is 27.5 Å high.", "dft": "Plane-wave PAW DFT, with a cutoff of 570 eV (around which the plane waves fade out), the Γ point alone, Gaussian smearing of 0.02 eV and a dipole correction. Each gas is one molecule in a box, at the same cutoff. Structures were converged on r²SCAN+rVV10's own forces, to 0.03 eV/Å unless a doubt says otherwise, by our optimiser, in which a learned potential only chooses the next point. Each energy is then a single point with a search for lower electronic states, magnetic ones included. The values in HSE06-D3(BJ), rev-vdW-DF2, RPBE and ωB97M-V are such single points on r²SCAN+rVV10's structures, and not those methods' own minima or saddles. RPBE has no dispersion term, so can put a state that dispersion binds, as it does a large adsorbed molecule, far too high.", "search": "Paths were searched with the potential PET-MAD (PET-MAD-S 1.6, learned from r²SCAN without spin), with D3(BJ) added. From 64 choices of reacting atoms it relaxed 205 poses with the bonds half made, tried to climb from 37 of them to saddles, and drove the bonds from 20 other starts, and found 26 paths, repeats included. The choices were of these sorts: Si goes to a terminal F that isn't bonded to that Ga atom; Si goes to a bridging F of the same Ga atom; Si goes to a bridging F that isn't bonded to that Ga atom. 3 of the lowest paths were then tried in DFT. The record gives one that runs downhill from the gas if there is one, and otherwise the lowest, preferring those without side reactions. Each saddle has a negative curvature in DFT, and was followed down on both sides. A lower path, or another reaction altogether, may exist. Any barrier between the gas and the path's start wasn't searched for in DFT. Where a path's products lie above its saddle, it was ranked mostly by their energy in the potential. The potential also searched for deeper bound states, from about 30 starts in which the ligand had already passed. In r²SCAN+rVV10, none had a rise to the products over 0.1 eV above the path's largest.", "zero_point_terms": "They are harmonic, from the vibrations of 19 atoms at and around the reacting bonds, with all the others held. None is given for a value whose free molecule isn't wholly among those atoms.", "warnings": "The optimiser's points go through the program's interface for dynamics, which can warn of a trajectory's energy whenever the search jumps to an unrelated structure. A real change of electronic state at a given structure shows against its single point, and is then listed as a doubt."}, "known_errors": ["This sort missed our check against the temperatures at which chlorosilanes begin to exchange Cl for F on fluoride powders, which tests only an order. Over 14 cases, the path's highest point over the free reagent in r²SCAN+rVV10 put 16 of 22 like pairs (73%) in the measured order, where the mark was 75% and chance gives 50%. No other reagent or sort of surface was tested. Si(CH₃)₄, which doesn't react, lay above SiCl₄ on 5 of the 5 fluorides that have both values, where the mark was 5 of 6. No single step's measured barrier was found.", "A search with twice the effort and another seed led DFT to a highest saddle or a product over 0.1 eV lower in 8 of 28 repeated cases (by up to 1.19 eV), and to another sort of outcome in 3. On bare oxides alone, it found a lower one in 4 of 7. A finer k-mesh changed 14 cases' energies by 0.003 eV on average (0.4% of their mean size), and by at most 0.01.", "Molecules and crystals passed our check of the changes between like cases, against measured or tabulated enthalpies, which include the vibrations that these energies lack. r²SCAN+rVV10's mean errors, with their shares of the enthalpies' mean size, were 0.17 eV (5%) for 19 sublimations of halides, 0.10 eV (9%) for 13 gaseous dimers and adducts, 0.31 eV (33%) for 9 gas reactions that each exchange two to four F for Cl (half of it from InF₃ alone) and 0.33 eV (35%) for 4 reactions that form gaseous acetylacetonates. In the first two groups its values mostly lie above the enthalpies. On r²SCAN+rVV10's structures the four shares were 4, 8, 50 and 52% in HSE06-D3(BJ); 11, 10, 39 and 46% in rev-vdW-DF2; 43, 42, 41 and 53% in RPBE; 4, 5, 35 and 24% in ωB97M-V.", "Energies are electronic ones, extrapolated to no smearing, with no zero-point, thermal or entropy terms and no spin–orbit coupling. They hold for this slab and coverage, and the slab's size wasn't varied for this case."], "doubts": ["Some of these results are doubtful; see the notes after them."], "reacting_bonds": {"site_and_mechanism": "Si goes to a terminal F that isn't bonded to that Ga atom", "bonds_to_form": ["C150–Ga125", "Si137–F134"], "bonds_to_break": ["Si137–C150"], "bonds_free_to_break_or_stay": ["F134–Ga118"]}, "outcome": "One saddle was found on the path. The step's largest rise is from the path's end to the products apart.", "values": [{"quantity": "barrier", "definition": "The energy of the saddle less that of the path's start.", "eV": {"r²SCAN+rVV10": 0.65, "HSE06-D3(BJ)": 0.68, "rev-vdW-DF2": 0.51, "RPBE": 0.44, "ωB97M-V": 0.51}, "agreement": "The slab's 4 methods with dispersion span 0.17 eV, or 26% of r²SCAN+rVV10's value.", "zero_point_term_to_add_eV": {"r²SCAN+rVV10": -0.02}}, {"quantity": "saddle's energy from the gas", "definition": "The energy of the saddle less that of the reactants apart. It's negative where the saddle lies below the gas's level.", "eV": {"r²SCAN+rVV10": -0.19, "HSE06-D3(BJ)": -0.16, "rev-vdW-DF2": -0.08, "RPBE": 0.92, "ωB97M-V": -0.19}, "agreement": "The slab's 4 methods with dispersion agree on the sign, and span 0.11 eV, or 58% of r²SCAN+rVV10's value. RPBE, without dispersion, has the opposite sign to r²SCAN+rVV10."}, {"quantity": "reverse barrier", "definition": "The energy of the saddle less that of the path's end.", "eV": {"r²SCAN+rVV10": 1.31, "HSE06-D3(BJ)": 1.39, "rev-vdW-DF2": 1.29, "RPBE": 1.36, "ωB97M-V": 1.32}, "agreement": "The slab's 4 methods with dispersion span 0.10 eV, or 8% of r²SCAN+rVV10's value.", "zero_point_term_to_add_eV": {"r²SCAN+rVV10": -0.02}}, {"quantity": "largest rise", "definition": "Each method's own largest rise from one state to a later one, between the reactants and the products, among the states that it calculated. In r²SCAN+rVV10 it's from the path's end to the products apart.", "eV": {"r²SCAN+rVV10": 1.55, "HSE06-D3(BJ)": 1.58, "rev-vdW-DF2": 1.28, "RPBE": 0.92, "ωB97M-V": 1.57}, "agreement": "The slab's 4 methods with dispersion span 0.30 eV, or 19% of r²SCAN+rVV10's value."}, {"quantity": "adsorption energy", "definition": "The energy of the path's start less that of the reactants apart. It's negative where the gas binds, before it reacts. Only places near the reacting sites were searched.", "eV": {"r²SCAN+rVV10": -0.84, "HSE06-D3(BJ)": -0.84, "rev-vdW-DF2": -0.59, "RPBE": 0.48, "ωB97M-V": -0.7}, "agreement": "The slab's 4 methods with dispersion agree on the sign, and span 0.25 eV, or 30% of r²SCAN+rVV10's value. RPBE, without dispersion, has the opposite sign to r²SCAN+rVV10."}, {"quantity": "reaction energy", "definition": "The energy of the products apart less that of the reactants apart. It's negative where the step releases energy. The surface after was relaxed from this path's end, and may not be in its lowest form.", "eV": {"r²SCAN+rVV10": 0.04, "HSE06-D3(BJ)": 0.02, "rev-vdW-DF2": -0.08, "RPBE": 0.0, "ωB97M-V": 0.05}, "agreement": "The slab's 4 methods with dispersion disagree on the sign, and span 0.13 eV."}, {"quantity": "reaction energy before anything leaves", "definition": "The energy of the path's end less that of the reactants apart.", "eV": {"r²SCAN+rVV10": -1.5, "HSE06-D3(BJ)": -1.56, "rev-vdW-DF2": -1.36, "RPBE": -0.44, "ωB97M-V": -1.51}, "agreement": "The slab's 4 methods with dispersion agree on the sign, and span 0.20 eV, or 13% of r²SCAN+rVV10's value. RPBE, without dispersion, has the same sign as r²SCAN+rVV10."}, {"quantity": "desorption energy of what leaves", "definition": "The energy of the products apart less that of the path's end. It includes the surface's relaxation afterwards, and no barrier to it was searched for.", "eV": {"r²SCAN+rVV10": 1.55, "HSE06-D3(BJ)": 1.58, "rev-vdW-DF2": 1.28, "RPBE": 0.44, "ωB97M-V": 1.57}, "agreement": "The slab's 4 methods with dispersion agree on the sign, and span 0.30 eV, or 19% of r²SCAN+rVV10's value. RPBE, without dispersion, has the same sign as r²SCAN+rVV10."}, {"quantity": "reaction energy once the surface has settled", "definition": "The same equation's energy, with the surface after in the lowest form that a separate search found for the ligand on that atom. It was relaxed by DFT, at a cutoff of 570 eV throughout, and no path to it was calculated. This record's doubts don't cover that form. In that form, 3 of the surface's own F have gone to new sites, and that state's energy includes this, on which the methods can differ much.", "eV": {"r²SCAN+rVV10": -0.64, "rev-vdW-DF2": -0.83, "RPBE": -1.0, "HSE06-D3(BJ)": -0.86, "ωB97M-V": -0.64}, "agreement": "The slab's 4 methods with dispersion agree on the sign, and span 0.22 eV, or 34% of r²SCAN+rVV10's value. RPBE, without dispersion, has the same sign as r²SCAN+rVV10."}], "notes": ["No rate is given, since the barrier or the vibrations that were calculated don't support one."], "states": {"about": "All of these are r²SCAN+rVV10's, unless a key names another method. An atom's number is its place in the cell, and a bonded neighbour is any atom within about 1.3 times the sum of the covalent radii, which at a saddle can be a mere contact. Energies count from the surface before the step, with any arriving gas far away. An imaginary wavenumber is from DFT's curvature along a direction that the optimiser's model gave, so its size is a lower limit. Stiff vibrations are the harmonic ones above 1300 cm⁻¹, of the atoms around the reacting bonds alone. A slab's gap and edges are those of the whole thin slab at its k-points, surface states and underside included, so they aren't the material's own. Where a molecule has no bound empty level, its LUMO is a state of its box. The dipole is the whole cell's, and is positive where its positive end is on top.", "in_order": [{"state": "the surface before the step", "is": "a minimum", "lengths_Å": {"F134–Ga118": 1.74}, "bonded_neighbours_Å": {"Ga118": "F134 1.74, F122 1.99, O90 1.87, O116 1.87, O106 2.05", "Ga125": "O102 1.85, O116 1.87, F109 1.93, F131 1.94, F129 1.98", "F134": "Ga118 1.74"}, "bader_charges_e": {"Ga118": 2.07, "Ga125": 2.11, "F134": -0.72}, "gap_eV": {"r²SCAN+rVV10": 3.34, "HSE06-D3(BJ)": 4.58}, "band_edges_from_the_vacuum_eV": {"r²SCAN+rVV10": {"highest_filled": -8.92, "lowest_empty": -5.59}, "HSE06-D3(BJ)": {"highest_filled": -9.83, "lowest_empty": -5.24}}, "dipole_e_Å": 0.0}, {"state": "the arriving gas", "is": "a molecule of SiC₄H₁₂", "lengths_Å": {"Si137–C150": 1.87}, "stiff_vibrations_per_cm": [1454, 1455, 3019, 3096, 3097], "bonded_neighbours_Å": {"Si137": "C146 1.87, C150 1.87, C138 1.87, C142 1.87", "C150": "H151 1.09, H153 1.09, H152 1.09, Si137 1.87"}, "bader_charges_e": {"Si137": 2.94, "C150": -0.72}, "homo_lumo_gap_eV": {"r²SCAN+rVV10": 7.08, "HSE06-D3(BJ)": 7.36}}, {"state": "the path's start", "is": "a minimum", "energy_eV": -0.84, "lengths_Å": {"C150–Ga125": 2.15, "Si137–F134": 3.41, "Si137–C150": 1.96, "F134–Ga118": 1.77}, "stiff_vibrations_per_cm": [1338, 1438, 2875, 3032, 3189], "bonded_neighbours_Å": {"Ga118": "F134 1.77, F122 1.96, O116 1.87, O90 1.87, O106 1.99", "Ga125": "O116 1.84, O102 1.90, F131 1.96, F109 2.01, C150 2.15", "F134": "Ga118 1.77", "Si137": "C142 1.86, C146 1.86, C138 1.86, C150 1.96", "C150": "H151 1.08, H153 1.10, H152 1.10, Si137 1.96, Ga125 2.15"}, "bader_charges_e": {"Ga118": 2.07, "Ga125": 1.96, "F134": -0.74, "Si137": 2.92, "C150": -0.93, "sum over the atoms from the gas": 0.31}, "gap_eV": {"r²SCAN+rVV10": 3.32, "HSE06-D3(BJ)": 4.29}, "dipole_e_Å": 0.7, "other_bonds_since_the_reactants": "Ga125–F129 parted"}, {"state": "the saddle", "is": "a saddle", "energy_eV": -0.19, "lengths_Å": {"C150–Ga125": 1.97, "Si137–F134": 2.18, "Si137–C150": 2.52, "F134–Ga118": 1.83}, "angles_deg": {"Si137–C150–Ga125": 135, "C150–Si137–F134": 69, "Ga118–F134–Si137": 158}, "imaginary_wavenumber_per_cm": 119, "stiff_vibrations_per_cm": [1419, 1447, 2970, 3099, 3189], "bonded_neighbours_Å": {"Ga118": "F134 1.83, F122 1.95, O116 1.83, O90 1.85, O106 1.99", "Ga125": "O116 1.90, O102 1.92, C150 1.97, F131 2.08, F109 2.09", "F134": "Ga118 1.83, Si137 2.18", "Si137": "C138 1.84, C142 1.85, C146 1.86, F134 2.18", "C150": "H151 1.08, H153 1.09, H152 1.10, Ga125 1.97"}, "bader_charges_e": {"Ga118": 2.07, "Ga125": 1.86, "F134": -0.79, "Si137": 2.86, "C150": -0.39}, "gap_eV": {"r²SCAN+rVV10": 3.26, "HSE06-D3(BJ)": 4.2}, "dipole_e_Å": 1.08, "other_bonds_since_the_reactants": "Ga125–F129 parted"}, {"state": "the path's end", "is": "a minimum", "energy_eV": -1.5, "lengths_Å": {"C150–Ga125": 1.93, "Si137–F134": 1.74, "Si137–C150": 4.23, "F134–Ga118": 1.94}, "stiff_vibrations_per_cm": [1441, 1443, 3062, 3157, 3188], "bonded_neighbours_Å": {"Ga118": "O116 1.82, O90 1.84, O106 1.93, F122 1.93, F134 1.94", "Ga125": "O116 1.90, O102 1.93, C150 1.93, F131 2.09, F109 2.18", "F134": "Si137 1.74, Ga118 1.94", "Si137": "F134 1.74, C142 1.84, C138 1.84, C146 1.85", "C150": "H153 1.08, H151 1.09, H152 1.09, Ga125 1.93"}, "bader_charges_e": {"Ga118": 2.06, "Ga125": 1.75, "F134": -0.85, "Si137": 3.01, "C150": -0.34}, "gap_eV": {"r²SCAN+rVV10": 3.11, "HSE06-D3(BJ)": 4.05}, "dipole_e_Å": 0.81, "other_bonds_since_the_reactants": "Ga125–F129 parted"}, {"state": "the surface after the step", "is": "a minimum", "lengths_Å": {"C150–Ga125": 1.94}, "stiff_vibrations_per_cm": [1442, 1454, 3042, 3138, 3168], "bonded_neighbours_Å": {"Ga118": "O116 1.78, O90 1.82, O106 1.89, F122 1.86", "Ga125": "C150 1.94, O102 1.96, O116 1.98, F131 2.10, F109 2.11", "C150": "H153 1.09, H151 1.09, H152 1.09, Ga125 1.94"}, "bader_charges_e": {"Ga118": 1.98, "Ga125": 1.78, "C150": -0.34}, "gap_eV": {"r²SCAN+rVV10": 2.72, "HSE06-D3(BJ)": 3.64}, "band_edges_from_the_vacuum_eV": {"r²SCAN+rVV10": {"highest_filled": -8.14, "lowest_empty": -5.43}, "HSE06-D3(BJ)": {"highest_filled": -8.74, "lowest_empty": -5.1}}, "dipole_e_Å": 0.11, "other_bonds_since_the_reactants": "Ga125–F129 parted"}, {"state": "the leaving gas", "is": "a molecule of SiC₃H₉F", "lengths_Å": {"Si137–F134": 1.61}, "bonded_neighbours_Å": {"F134": "Si137 1.61", "Si137": "F134 1.61, C138 1.86, C146 1.86, C142 1.86"}, "bader_charges_e": {"F134": -0.88, "Si137": 3.06}, "homo_lumo_gap_eV": {"r²SCAN+rVV10": 7.31, "HSE06-D3(BJ)": 7.63}}]}, "structures": {"about": "Positions in Å of the reacting groups and the atoms that hold them, with the vacuum along +z. The minima and saddles are r²SCAN+rVV10's. The slab is periodic in its plane, so two bonded atoms may be printed a cell apart.", "the path's start": "O90 4.21 4.09 13.38; O102 4.31 0.07 13.79; O106 1.59 3.97 13.47; F109 5.75 2.05 14.85; O116 2.73 2.21 14.88; Ga118 3.03 4.05 14.83; F122 2.77 5.99 14.86; Ga125 4.07 1.07 15.39; F131 2.71 -0.02 16.28; F134 3.72 4.24 16.45; Si137 5.86 2.63 18.57; C138 6.90 3.65 17.42; H139 7.65 4.23 17.96; H140 7.43 2.96 16.76; H141 6.28 4.33 16.84; C142 4.75 3.65 19.65; H143 5.35 4.25 20.34; H144 4.15 4.34 19.04; H145 4.08 3.04 20.25; C146 6.88 1.39 19.50; H147 6.26 0.74 20.13; H148 7.44 0.75 18.82; H149 7.59 1.90 20.15; C150 4.67 1.61 17.38; H151 3.95 1.05 17.97; H152 4.30 2.55 16.95; H153 5.51 1.02 16.99", "the saddle": "O90 4.23 4.09 13.34; O102 4.32 0.08 13.82; O106 1.60 3.96 13.46; F109 5.79 2.15 14.78; O116 2.74 2.18 14.88; Ga118 3.09 3.98 14.79; F122 2.80 5.91 14.90; Ga125 4.15 1.05 15.46; F131 2.61 -0.04 16.34; F134 4.05 4.14 16.34; Si137 4.51 3.91 18.46; C138 6.00 4.91 18.06; H139 6.43 5.27 19.00; H140 6.78 4.32 17.57; H141 5.76 5.76 17.43; C142 2.85 4.72 18.64; H143 2.69 4.98 19.69; H144 2.78 5.62 18.03; H145 2.04 4.05 18.35; C146 4.83 2.89 19.98; H147 4.02 2.19 20.21; H148 5.77 2.33 19.92; H149 4.91 3.59 20.81; C150 4.53 1.67 17.30; H151 4.74 0.90 18.02; H152 3.57 2.16 17.53; H153 5.40 2.32 17.16", "the path's end": "O90 4.21 4.11 13.37; O102 4.29 0.10 13.81; O106 1.58 3.96 13.44; F109 5.78 2.23 14.76; O116 2.74 2.22 14.91; Ga118 3.01 4.01 14.75; F122 2.81 5.93 14.85; Ga125 4.11 1.04 15.49; F131 2.51 0.00 16.34; F134 3.49 4.30 16.60; Si137 2.91 4.94 18.11; C138 4.49 5.14 19.02; H139 4.30 5.50 20.04; H140 5.04 4.21 19.09; H141 5.11 5.89 18.52; C142 2.02 6.51 17.72; H143 1.73 6.98 18.66; H144 2.67 7.21 17.18; H145 1.10 6.33 17.17; C146 1.78 3.60 18.68; H147 0.99 3.42 17.95; H148 2.30 2.66 18.87; H149 1.29 3.90 19.61; C150 4.82 1.27 17.28; H151 4.70 0.34 17.84; H152 4.21 2.05 17.73; H153 5.86 1.56 17.26"}, "notes_on_the_results": {"doubts": ["Another proposed path, which might be lower, came to nothing in DFT. The path has a hump, at which no saddle was found.", "This path leaves the surface 0.68 eV above its lowest form, so its reaction energy, and any rise to its products, overstate what the exchange has to cost."]}, "run_times": ["search for a molecule's low forms with the learned potential OrbMol-v2, 2 runs (14 to 17 atoms): 22 to 34 s each on 8 vCPUs (AMD EPYC).", "search for the step's paths with the learned potential PET-MAD and D3(BJ) (153 atoms): 8,366 s on 16 vCPUs (AMD EPYC).", "r²SCAN+rVV10 relaxation, with the learned potential PET-MAD choosing the steps, 11 runs (136 to 153 atoms): 41 to 328 s each on 16 vCPUs (AMD EPYC, Intel Xeon).", "r²SCAN+rVV10 single point, with a search for lower electronic states, 14 runs (136 to 153 atoms): 73 to 313 s each on 16 vCPUs (AMD EPYC, Intel Xeon).", "r²SCAN+rVV10 relaxation of a molecule in the DFT code, with the learned potential PET-MAD choosing the steps, 3 runs (14 to 17 atoms): 24 to 40 s each on 8 vCPUs (AMD EPYC).", "r²SCAN+rVV10 single point of a molecule in the DFT code, with a search for lower electronic states, 5 runs (14 to 17 atoms): 28 to 65 s each on 8 vCPUs (AMD EPYC).", "r²SCAN+rVV10 search for saddles and their ends in the DFT code, with the learned potential PET-MAD choosing the steps (153 atoms): 7,806 s on 16 vCPUs (Intel Xeon).", "rev-vdW-DF2 single point of a molecule in the DFT code, with a search for lower electronic states, 4 runs (14 to 17 atoms): 20 to 42 s each on 8 vCPUs (AMD EPYC).", "RPBE single point of a molecule in the DFT code, with a search for lower electronic states, 4 runs (14 to 17 atoms): 11 to 24 s each on 8 vCPUs (AMD EPYC).", "HSE06-D3(BJ) single point of a molecule in the DFT code, with a search for lower electronic states, 3 runs (14 to 17 atoms): 30 to 54 s each on 8 vCPUs (AMD EPYC).", "ωB97M-V single point of a molecule in the DFT code, with a search for lower electronic states, 2 runs (14 to 17 atoms): 81 to 137 s each on 8 vCPUs (AMD EPYC).", "rev-vdW-DF2 single point, with a search for lower electronic states, 3 runs (136 to 139 atoms): 44 to 89 s each on 16 vCPUs (AMD EPYC).", "RPBE single point, with a search for lower electronic states, 3 runs (136 to 139 atoms): 32 to 56 s each on 16 vCPUs (AMD EPYC).", "HSE06-D3(BJ) single point, with a search for lower electronic states, 3 runs (136 to 139 atoms): 14 to 20 s each on one H200.", "ωB97M-V single point, with a search for lower electronic states (136 atoms): 35 s on one H100.", "rev-vdW-DF2 single points on 4 structures in the DFT code, with a search for lower electronic states (153 atoms): 384 s on 16 vCPUs (AMD EPYC).", "RPBE single points on 4 structures in the DFT code, with a search for lower electronic states (153 atoms): 179 s on 16 vCPUs (AMD EPYC).", "HSE06-D3(BJ) single points on 4 structures in the DFT code, with a search for lower electronic states (153 atoms): 66 s on one H200.", "ωB97M-V single points on 4 structures in the DFT code, with a search for lower electronic states (153 atoms): 136 s on one H200.", "r²SCAN+rVV10 force constants by finite differences in the DFT code, 5 runs (136 to 153 atoms): 810 to 1,659 s each on 16 vCPUs (AMD EPYC).", "r²SCAN+rVV10 force constants by finite differences in the DFT code, 2 runs (14 to 17 atoms): 207 to 267 s each on 8 vCPUs (AMD EPYC).", "search for bound states with the learned potential PET-MAD and D3(BJ) (153 atoms): 361 s on 16 vCPUs (Intel Xeon).", "ωB97M-V single point, with a search for lower electronic states, 2 runs (136 to 139 atoms): 33 to 46 s each on one H200.", "search for low forms with the learned potential PET-MAD and D3(BJ) (139 atoms): 1,985 s on 16 vCPUs (AMD EPYC).", "r²SCAN+rVV10 relaxation of a molecule in the DFT code, with the learned potential OrbMol-v2 choosing the steps, 2 runs (14 to 17 atoms): 19 to 21 s each on 16 vCPUs (AMD EPYC).", "HSE06-D3(BJ) single point of a molecule in the DFT code, with a search for lower electronic states (17 atoms): 10 s on one H200.", "ωB97M-V single point of a molecule in the DFT code, with a search for lower electronic states, 2 runs (14 to 17 atoms): 18 s each on one H200.", "a run of the DFT code that needed more memory (14 atoms): 55 s on 8 vCPUs (AMD EPYC)."]}